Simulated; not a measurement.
{"formula": "Sr2MgNi4Ge3", "space_group": "P-4m2", "property": "orbital make-up of the electronic states", "method": {"name": "r²SCAN, with Löwdin's projections of the states", "program": "our DFT code", "known_error": "In our tests on 61 crystals, our DFT code and VASP agreed within 0.05 eV on a centre and 1 point on a share nine times in ten, but another choice of orbitals often changes a share by 10 to 60% of itself, and typically moves a centre by 0.1 eV, or by 0.3 for an early metal's d and 0.7 for a metal's p."}, "notes": ["Our DFT code projects the states on free atoms' orbitals, made orthogonal by Löwdin's method, and our own script averages over energy, so counts and shares are approximate.", "A shell's centre is the mean energy of the middle 80% of its filled states, over all its element's atoms, and its marks are the means around their 10% and 90% points. Its count includes its share of the bonds, so a formally empty shell has one too.", "Energies are from the Fermi level, and states are counted down to −12 eV, or −17 for Ge 4s and Ge 4p. A shell may have gaps between its marks, so its centre is a mean and needn't be a level. Weight in a distant band can pull a mark far out, and the centre too.", "Densities of states are of both spins, and are converged to about 5%, except beside narrow peaks and in dips. Those at the Fermi level are averaged over about 0.1 eV, so beside a steep edge they take in its tail.", "The rest of the states lies in shells that aren't named, such as most elements' outer s, or in no orbital, as between the atoms. Most metals' empty p shells aren't projected on, so their neighbours' counts and shares take in part of that weight.", "The empty d shell of Sr is projected on for the shares, and not for the counts.", "The d shell of Sr is wide enough to take in part of the neighbours' states, so its weight at the Fermi level can be too high."], "values": {"filled_shells": {"Ni 3d": {"electrons_per_atom": 9.0, "centre_eV": -1.79, "lower_mark_eV": -3.0, "upper_mark_eV": -0.9}, "Ge 4s": {"electrons_per_atom": 1.6, "centre_eV": -8.85, "lower_mark_eV": -9.8, "upper_mark_eV": -4.9}, "Ge 4p": {"electrons_per_atom": 3.5, "centre_eV": -3.0, "lower_mark_eV": -4.7, "upper_mark_eV": -0.6}}, "states_at_the_fermi_level_per_eV_per_atom": 0.65, "mean_states_per_eV_per_atom_in_ranges_from_the_fermi_level": {"−1.5 to 0 eV": 1.0, "−0.3 to 0 eV": 0.66, "0 to 0.3 eV": 0.64, "0 to 1.5 eV": 0.45}, "shares_at_the_fermi_level_percent": {"Ni 3d": 44, "Ge 4p": 29, "Sr 4d": 15, "Ge 4s": 2, "the rest": 10}, "states_at_the_fermi_level_per_eV_per_atom_of_its_element": {"Sr 4d": 0.49, "Ni 3d": 0.71, "Ge 4s": 0.038, "Ge 4p": 0.64}}, "structure": {"cell": {"a": 4.201, "c": 10.024}, "sites": [["Sr", "2g", 0, 0.5, 0.2583], ["Mg", "1a", 0, 0, 0], ["Ni", "1c", 0.5, 0.5, 0.5], ["Ni", "1d", 0, 0, 0.5], ["Ni", "2g", 0, 0.5, 0.8605], ["Ge", "1b", 0.5, 0.5, 0], ["Ge", "2g", 0, 0.5, 0.6162]], "relaxed_in": "r²SCAN", "starting_structure": "a calculated one from the Alexandria database"}, "ground_state": {"method": "r²SCAN", "program": "our DFT code", "energy_above_hull_meV_per_atom": 86, "magnetic_order": "none"}, "notes_on_the_results": {"notes": ["Within 1.5 eV of the Fermi level the density of states, per eV and atom and averaged over about 0.1 eV, is highest (4.46) at the lower end of that range. Within 1.5 eV of the Fermi level it is lowest (0.31) at the upper end of that range."]}, "run_times": {"this_property": ["Our DFT code, r²SCAN single point with density of states, 2 runs (10 atoms, 324 k-points, 1,792-point k-mesh for the density of states): 35 to 37 s each on 16 vCPUs (AMD EPYC).", "Of these, the runs added for the analysis of the shells (methods run: r²SCAN) used 9.3 vCPU-minutes.", "Of these, the runs added for the analysis of the Fermi level (methods run: r²SCAN) used 9.9 vCPU-minutes.", "A calculation may also rest on runs that weren't added for it."]}}